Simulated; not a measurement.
{"formula": "La2CoIr3Ge4", "space_group": "P-4m2", "property": "relaxed structure and formation energy", "method": {"name": "r²SCAN", "program": "dft", "known_error": "On magnetic metals in our tests, it missed measured formation enthalpies by 0.08 eV per atom and volumes by 2% on average. Its competing phases and elements may have used any of our builds. Put on one zero, their energies agreed within 0.13 meV per atom in nine of ten, but about one magnetic run in fifty ended in another state."}, "notes": ["A learned potential took the relaxation's first steps, and DFT finished it. No distortion of lower symmetry was looked for, except any that an order of spins or orbitals brings, so the crystal may be unstable against one.", "The values with spin–orbit coupling rest on a further run, with no atom moved and the spins started along c. All the others leave it out.", "The hull is built from a list of measured and predicted phases of these elements, in the same method. Most of those were relaxed by a learned potential and then loosely by DFT, which in a few left the potential's cell as it was.", "In our tests the cohesive energies of 22 transition metals missed by 0.4 eV per atom on average, and a compound carries its elements' errors in proportion.", "The states at the Fermi level are averaged over about 0.1 eV.", "A label such as Ir1 counts that element's sites, in the structure's order.", "The formation energy is relative to double hcp La, ferromagnetic fcc Co (lower in r²SCAN than its usual form), fcc Ir and diamond Ge.", "Our list of phases has no other structure of this formula, so none was compared.", "r²SCAN puts the magnetic metals Cr, Fe and Co too low in energy beside many of their compounds, so one that has been made can seem unstable, most of all where that element is among its competing phases. In our tests, the formation energies of CoSb, Co₂P, Zr₂Co, HfCo₂, FeGe, FeSi and Cr₃Si lay about 0.1 to 0.2 eV per atom above measured ones, but those of Pt's alloys with Cr or Fe (CrPt₃, FePt, FePt₃ and Fe₃Pt) lay about as far below.", "r²SCAN can give a metal moments that are too large, or that the real one lacks, and can choose the wrong order."], "structure": {"cell": {"a": 4.328, "c": 9.879}, "sites": [["La", "2g", 0, 0.5, 0.2489], ["Co", "1a", 0, 0, 0], ["Ir", "1b", 0.5, 0.5, 0], ["Ir", "2g", 0, 0.5, 0.6269], ["Ge", "1c", 0.5, 0.5, 0.5], ["Ge", "1d", 0, 0, 0.5], ["Ge", "2g", 0, 0.5, 0.8786]], "relaxed_in": "r²SCAN", "before_relaxation": {"source": "a calculated one from the Alexandria database", "space_group": "P-4m2", "cell": {"a": 4.29, "c": 10.175}, "sites": [["La", "2g", 0, 0.5, 0.2525], ["Co", "1a", 0, 0, 0], ["Ir", "1b", 0.5, 0.5, 0], ["Ir", "2g", 0, 0.5, 0.629], ["Ge", "1c", 0.5, 0.5, 0.5], ["Ge", "1d", 0, 0, 0.5], ["Ge", "2g", 0, 0.5, 0.8751]]}}, "values": {"formation_energy_eV_per_atom": -0.758, "energy_above_hull_meV_per_atom": 35, "cohesive_energy_eV_per_atom": 5.71, "band_gap_eV": 0.0, "states_at_fermi_level_per_eV_per_atom": 0.55, "unenhanced_sommerfeld_coefficient_mJ_per_K2_per_mol_of_atoms": 1.3, "density_g_per_cm3": 10.8, "volume_Å3_per_atom": 18.51, "magnetic_order": "antiferromagnetic", "kind_of_order_is_decided_in_this_method": true, "net_moment_μB_per_formula_unit": 0.0, "formation_energy_with_spin_orbit_eV_per_atom": -0.753, "band_gap_with_spin_orbit_eV": 0.0, "states_at_fermi_level_with_spin_orbit_per_eV_per_atom": 0.51, "dimensions_of_bonding": 3, "is_polar": false, "nearest_neighbours_Å": {"Co–Ge": 2.47, "Ir–Ge": 2.47, "La–Co": 3.28}, "neighbours": {"La": "2 Co at 3.28 Å, 6 Ir (2 at 3.28 and 4 at 3.30 Å) and 8 Ge (4 at 3.29 and 4 at 3.31 Å) [1 more Ge at 3.66 Å]", "Co": "4 Ge at 2.47 Å, 4 Ir at 3.06 Å and 4 La at 3.28 Å", "Ir1": "4 Ge at 2.47 Å, 4 Co at 3.06 Å and 4 La at 3.28 Å", "Ir2": "5 Ge (1 at 2.49 and 4 at 2.50 Å) and 4 La at 3.30 Å", "Ge1 and Ge2": "4 Ir at 2.50 Å, 4 Ge at 3.06 Å and 4 La at 3.29 Å", "Ge3": "2 Co at 2.47 Å, 3 Ir (2 at 2.47 and 1 at 2.49 Å) and 4 La at 3.31 Å [1 more La at 3.66 Å]"}, "shortest_distances_of_other_pairs_Å": {"Ir–Ir": 3.96}, "lowest_mixture_of_other_formulas": [{"formula": "LaIr2Ge2", "space_group": "P4/nmm", "share_of_atoms": 0.5, "formation_energy_eV_per_atom": -0.869, "structure_is_from": "the Materials Project"}, {"formula": "LaIrGe2", "space_group": "Cmcm", "share_of_atoms": 0.4, "formation_energy_eV_per_atom": -0.896, "structure_is_by_analogy": true}, {"formula": "Co", "share_of_atoms": 0.1}], "energy_above_that_mixture_meV_per_atom": 35}, "run_times": {"relaxation_and_ground_state": ["The learned potential PET-OMat, first guess at the structure, which DFT may not use (10 atoms): 13 s on 4 vCPUs (AMD EPYC).", "r²SCAN single point, 6 runs (10 atoms): from 14 s (192 k-points, light settings) to 31 s (256 k-points, spin-polarised, light settings) on 4 vCPUs (AMD EPYC), summing to 2.2 min.", "r²SCAN single point, 8 runs (spin-polarised): from 17 s (20 atoms, 100 k-points, light settings) to 47 s (20 atoms, 256 k-points) on 16 vCPUs (AMD EPYC), summing to 3.7 min.", "r²SCAN relaxation (10 atoms, 196 k-points, spin-polarised, 6 steps): 27 s on 16 vCPUs (AMD EPYC).", "r²SCAN single point with band energies (20 atoms, 256 k-points, bands at 72 k-points, spin-polarised): 69 s on 16 vCPUs (AMD EPYC).", "r²SCAN single point with density of states (20 atoms, 75 k-points, 600-point k-mesh for the density of states, spin-polarised): 46 s on 16 vCPUs (AMD EPYC).", "r²SCAN+SOC single point with density of states (20 atoms, 75 k-points, 600-point k-mesh for the density of states): 1.9 min on 16 vCPUs (AMD EPYC).", "Together these used 2.3 vCPU-hours."]}}